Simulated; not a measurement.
{"formula": "AcCl3", "space_group": "P6_3/m", "property": "point defect", "of": {"defect": "interstitial Li"}, "method": {"name": "r²SCAN+rVV10 supercell at one k-point, searched from several starting structures in PBEsol, corrected for its size, and set against HSE06's band edges", "program": "VASP 6.6.1, with our DFT code for the band edges and the permittivity, and pydefect 0.10.1 for the correction", "known_error": "This sort of defect wasn't checked systematically, but donors' levels deeper than 0.1 eV were 0.4 eV from measured ones on average, and anion vacancies' 0.6 eV; formation energies were 0.5 eV off for Schottky and Frenkel pairs, nearly all in halides, and a like calculation of neutral oxygen vacancies was 0.8 eV off."}, "notes": ["Charges from +1 to −1 were calculated, in a supercell of 48 atoms whose images lie 11.9 Å apart. There, at one mean-value k-point, away from Γ, VASP relaxed six defect structures with PBEsol, and then, with r²SCAN+rVV10, the best at each charge that the defect held. A relaxation stops, often at its first step in the second functional, once it is predicted to gain under 4 meV more in the first or 8 meV in the second, and that gain is counted. One that runs out of steps may have up to 50 meV left. The size correction (after Kumagai and Oba) uses a static permittivity of 7.0 to 9.3 by axis.", "Only its likeliest places were calculated, so a lower one may have been missed. Only the nearest neighbours are listed, so longer bonds may be left out. HSE06 often makes so wide a gap too narrow, by a few tenths of an eV or, in the widest, by over 2 eV, so levels may lie further from one edge or both than is given, and one just inside the true gap may be missed. The edges' error also passes into the formation energies of charged states, and of those with a shallow or localised carrier.", "The remaining notes are on the crystal's structure and ground state.", "The gap of a halide in r²SCAN+rVV10 is typically 25 to 35% too narrow, by our tests."], "caution": "Some of these results are doubtful; see the notes after them.", "values": {"host_band_gap_eV": 6.37, "stable_charges": [1, 0], "further_charges_may_be_stable": true, "transition_levels": [{"charges": "+1/0", "above_valence_band_eV": 5.82, "below_conduction_band_eV": 0.55, "kind": "electron localised at the defect"}], "formation_energy_with_fermi_level_at_valence_band_top_eV": {"+1": -4.94, "0": 0.88}, "formation_energy_with_fermi_level_in_mid_gap_eV": -1.75, "growth_for_these_energies": {"favours_the_defect": "most", "chemical_potentials_from_elements_at_0_K_eV": {"Li": -0.3}, "in_equilibrium_with": ["elemental Ac", "solid LiCl from the Materials Project"]}, "unpaired_electrons": {"+1": 0, "0": 1}, "capture_of_a_carrier": {"charge_before": 0, "captures": "hole", "zero_phonon_line_eV": 5.82, "relaxation_energy_eV": 1.02, "mean_phonon_energy_meV": 19, "huang_rhys_factor": 53.8, "classical_barrier_to_nonradiative_capture_eV": 5.64, "emission_peak_if_radiative_eV": 4.8, "emission_width_at_300_K_eV": 0.55}}, "structure": {"cell": {"a": 7.615, "c": 4.553}, "sites": [["Ac", "2c", "1/3", "2/3", 0.25], ["Cl", "6h", 0.3861, 0.0867, 0.25]], "relaxed_in": "r²SCAN+rVV10", "starting_structure": "a measured one from the Crystallography Open Database"}, "ground_state": {"method": "r²SCAN+rVV10", "program": "our DFT code", "energy_above_hull_meV_per_atom": 0, "magnetic_order": "none"}, "notes_on_the_results": {"notes": ["Aligned by the mean electrostatic potential, HSE06's valence-band top lies 0.57 eV below r²SCAN+rVV10's, and its conduction-band bottom 0.22 eV above r²SCAN+rVV10's, whose gap is 5.58 eV with the supercell's settings. These values leave out spin–orbit coupling, which narrows the ground state's gap by 0.05 eV. Unless it is said below, a deep level stays put while those edges move, so its depth changes by that edge's shift.", "At the level (+1/0) the electron is localised on a pair of Ac that were 4.57 Å apart. Its energy is taken from the orbital that it fills, in the distorted cell with that orbital empty, since r²SCAN would spread it out, and moves with the conduction-band bottom from r²SCAN to HSE06. It isn't known whether the defect can turn negative, since no starting structure put a second electron into the first one's distortion.", "At a charge of +1, it has 6 Cl at 2.74 to 2.79 Å. At a charge of 0 the defect has the localised electron. It is shared by two Ac, which close from 4.57 to 4.09 Å and hold 39% and 38% of its orbital.", "From its element at 0 K, whatever else that would form, it costs 0.30 eV less.", "At a charge of 0 the defect can capture a hole from the valence-band top, which frees 5.82 eV. The atoms then move, by 6.8 amu^½ Å in mass-weighted distance, and give 1.02 eV to phonons, so the emission peaks at 4.80 eV. Of that relaxation, 0.32 eV is the correction for the cell's size, mostly for the ions' polarisation beyond it. The motion and its forces are only those within the cell. By the forces that set off that motion, the phonons' mean energy is 19 meV, and so the Huang–Rhys factor is 54. That makes the band 0.33 eV wide at half its height in the cold, and 0.55 eV at 300 K. The two states' parabolas cross 5.6 eV up, which is the classical barrier to capture without light. Any error in HSE06's gap passes into these energies. Stiff modes rule the phonons' mean energy, so the Huang–Rhys factor is a lower bound. The hole is taken from its band's edge, though by this method it first traps itself in this crystal, by 0.78 eV, which would lower the zero-phonon line by as much. In our tests in GaN, this method's emission peaks were 0.15 to 0.9 eV too low.", "Cl₂ is taken as no richer than at 1000 K and 1 bar, and all else is at 0 K. With the Fermi level less than 4.94 eV above the valence-band top its energy is below zero, so it would form until it had pushed the Fermi level back.", "The remaining notes are on the crystal's structure and ground state.", "Learned potentials relaxed some other structures of this formula and put them higher, and DFT didn't calculate them, so one may still be lower."]}, "run_times": {"this_property": ["Our DFT code, r²SCAN single point, 2 runs (8 atoms): 4 s (45 k-points) and 9 s (200 k-points) on 4 vCPUs (AMD EPYC).", "Our DFT code, r²SCAN single point with band energies, 3 runs (8 atoms): from 4 s (45 k-points, bands at 11 k-points) to 10 s (112 k-points, bands at 4 k-points) on 4 vCPUs (AMD EPYC), summing to 23 s.", "Our DFT code, HSE06 single point with band energies (8 atoms, 36 k-points, bands at 1 k-point): 40 s on 16 vCPUs (AMD EPYC).", "Our DFT code, r²SCAN DFPT Γ-point phonons, permittivity and Born charges with their ground state (8 atoms, 45 k-points, 96-point k-mesh for the field's response in a reduced basis, 640-point k-mesh for the sum of the electric susceptibility): 2.0 min on 16 vCPUs (AMD EPYC).", "pydefect, finite-size charge corrections, 11 runs: 2 to 3 s each on 4 vCPUs (Intel Xeon), summing to 24 s.", "Its runs, timed or not, include those on the perfect crystal, and any on an element, but not those behind its hull of competing phases."]}}